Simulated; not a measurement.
{"formula": "LiTl2Cl3", "space_group": "Pnma", "property": "orbital make-up of the electronic states", "method": {"name": "r²SCAN+rVV10, with Löwdin's projections of the states", "program": "our DFT code", "known_error": "In our tests on 61 crystals, our DFT code and VASP agreed within 0.05 eV on a centre and 1 point on a share nine times in ten, but another choice of orbitals often changes a share by 10 to 60% of itself, and typically moves a centre by 0.1 eV, or by 0.3 for an early metal's d and 0.7 for a metal's p."}, "notes": ["Our DFT code projects the states on free atoms' orbitals, made orthogonal by Löwdin's method, and our own script averages over energy, so counts and shares are approximate.", "A shell's centre is the mean energy of the middle 80% of its filled states, over all its element's atoms, and its marks are the means around their 10% and 90% points. Its count includes its share of the bonds, so a formally empty shell has one too.", "Energies are from the valence-band top, and states are counted down to −17 eV. A shell may have gaps between its marks, so its centre is a mean and needn't be a level. Weight in a distant band can pull a mark far out, and the centre too.", "The shares of the highest filled and the lowest empty state are means over any states that are degenerate with them. Those within 0.3 eV can differ, since a flatter band nearby can outweigh that state.", "The rest of the states lies in shells that aren't named, such as most elements' outer s, or in no orbital, as between the atoms. Most metals' empty p shells aren't projected on, so their neighbours' counts and shares take in part of that weight.", "These states are calculated without spin–orbit coupling, which would split Tl 6p.", "The remaining notes are on the crystal's structure and ground state.", "Without spin–orbit coupling, the gap in r²SCAN+rVV10 of a halide of Tl or Pb is typically about 10% too narrow.", "With spin–orbit coupling a gap in r²SCAN+rVV10 is usually too narrow, so it needn't be nearer the real one than the gap without."], "values": {"filled_shells": {"Tl 6s": {"electrons_per_atom": 1.9, "centre_eV": -3.36, "lower_mark_eV": -4.9, "upper_mark_eV": -0.6}, "Tl 6p": {"electrons_per_atom": 0.8, "centre_eV": null, "lower_mark_eV": null, "upper_mark_eV": -1.7}, "Cl 3p": {"electrons_per_atom": 5.5, "centre_eV": -2.19, "lower_mark_eV": -3.7, "upper_mark_eV": -1.1}}, "shares_within_0.3_eV_of_the_valence_band_top_percent": {"Cl 3p": 58, "Tl 6s": 38, "Tl 6p": 3, "the rest": 1}, "shares_within_0.3_eV_of_the_conduction_band_bottom_percent": {"Tl 6p": 81, "Cl 3p": 8, "Tl 6s": 2, "the rest": 10}, "shares_of_the_highest_filled_state_percent": {"Cl 3p": 59, "Tl 6s": 39, "Tl 6p": 2, "the rest": 1}, "shares_of_the_lowest_empty_state_percent": {"Tl 6p": 82, "Cl 3p": 2, "Tl 6s": 2, "the rest": 13}}, "structure": {"cell": {"a": 8.769, "b": 4.249, "c": 17.257}, "sites": [["Li", "4c", 0.1369, 0.25, 0.132], ["Tl", "4c", 0.0581, 0.25, 0.7074], ["Tl", "4c", 0.244, 0.25, 0.4538], ["Cl", "4c", 0.2024, 0.25, 0.2645], ["Cl", "4c", 0.3736, 0.25, 0.0675], ["Cl", "4c", 0.4786, 0.25, 0.6032]], "relaxed_in": "r²SCAN+rVV10", "starting_structure": "a calculated one from the Alexandria database"}, "ground_state": {"method": "r²SCAN+rVV10", "program": "our DFT code", "energy_above_hull_meV_per_atom": 24, "magnetic_order": "none"}, "notes_on_the_results": {"notes": ["Part of Tl 6p lies far down, among the s bands, which pull its lower mark down to −14.5 eV, and can pull its centre too, which comes out at −4.74 eV, so neither is given as a value."]}, "run_times": {"this_property": ["Our DFT code, r²SCAN+rVV10 single point with density of states (24 atoms, 54 k-points, 364-point k-mesh for the density of states): 42 s on 16 vCPUs (AMD EPYC)."]}}